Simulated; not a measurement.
{"formula": "NiP3", "space_group": "Im-3", "property": "plasma frequency and Fermi velocity", "method": {"name": "r²SCAN", "program": "The DFT code and BoltzTraP2 26.3.1", "known_error": "In our tests on 28 metals, its plasma frequencies missed the measured ones by 13% in the median and were mostly too high, most of all in the magnets Fe and FeSn, at 1.7 and 2.6 times the measured."}, "notes": ["BoltzTraP2 interpolated the bands from 340 irreducible k-points. The sums over the Fermi surface are at 300 K, without spin–orbit coupling. The plasma frequency is Drude's, unscreened. All electrons are taken to have one mean free path λ, which isn't calculated. Correlations that make electrons heavier are left out."], "structure": {"cell": {"a": 7.795}, "sites": [["Ni", "8c", 0.25, 0.25, 0.25], ["P", "24g", 0, 0.1425, 0.3558]], "relaxed_in": "r²SCAN", "starting_structure": "a measured one from the Crystallography Open Database"}, "values": {"plasma_frequency_eV": 2.67, "rms_fermi_velocity_1e5_m_per_s": 2.88, "resistivity_times_mean_free_path_1e-16_ohm_m2": 21.5}, "ground_state": {"method": "r²SCAN", "program": "dft", "energy_above_hull_meV_per_atom": 0, "magnetic_order": "none"}, "run_times": {"this_property": ["r²SCAN single point with band energies (16 atoms, 6×6×6 k-mesh, bands at 24 k-points): 9 s on 4 vCPUs (AMD EPYC).", "r²SCAN single point with band energies, 6 runs (16 atoms, 6×6×6 k-mesh): from 5 s (bands at 57 k-points) to 36 s (bands at 340 k-points) on 16 vCPUs, summing to 2.0 min.", "BoltzTraP2, band interpolation and Boltzmann transport, 4 runs (16 atoms, 6 bands): from 2 s (24 irreducible k-points) to 4 s (340 irreducible k-points) on 4 vCPUs, summing to 11 s.", "Together these used 34 vCPU-minutes."]}}